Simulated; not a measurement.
{"step": "BO* → B* + O*", "face": "tetragonal WSi₂(112)", "about": "Part of a survey of atoms and small clusters of C, B, Si and P, some with N or O, which a precursor or co-reactant might leave in the thermal atomic layer deposition of WSi2 on itself. The slab was cut from the crystal at rev-vdW-DF2's lattice (a = 3.226, c = 7.858 Å), and is 8.4 Å thick, with its lowest 57% of atoms held and Si outermost. In rev-vdW-DF2 it had the lowest surface energy of 19 endings of 9 low-index faces that aren't polar, each in its smallest cell, at chemical potentials midway between those of the film's equilibria with its two neighbouring solids. In rev-vdW-DF2's tests of this slab with Cl, CO and an adatom, a finer k-mesh than the energies' moved an energy of adsorption by up to 0.005 eV (0.3%), a wider cell (where the site was the same) by 0.04 eV (2.4%), and more held layers by 0.09 eV (5.5%), where the percentages are of those energies' mean size. Its outer atoms shift off their symmetric places, in patterns that lie within 0.02 eV a cell of one another. The film is taken to be this form of the crystal, though it may grow in another, or be amorphous.", "method": "Plane-wave PAW DFT in our DFT code. rev-vdW-DF2 made the structures and vibrations, from starts that learned potentials proposed, and r²SCAN+rVV10, optB88-vdW and RPBE are single points on those structures. optB88-vdW is close kin to rev-vdW-DF2, so their agreement shows little, and RPBE has no dispersion, so it binds large fragments too weakly. A star marks what is adsorbed. Each fragment is alone in its cell on a clean face, where a film that grows is crowded and rough. Energies are electronic, with no zero-point energy unless they say so. The slab is W24Si60, with its lowest 48 atoms held, in a cell of 1.24 nm² by 22.5 Å, with a dipole correction. Its k-mesh is 2×2 shifted for structures and 3×3 for energies, which are extrapolated from a Gaussian smearing of 0.2 eV. Each energy had a search for lower electronic states. rev-vdW-DF2's also tested for a magnet, and the other methods have spin only where it found one. Wavenumbers are with the slab held still, so by the reduced mass the stretch of a bond to one of its atoms is too low, by up to about half where that atom is much the lighter. Reactants and products are each at their lowest found, and apart, from runs that aren't among those timed here. Atoms count as bonded within 1.22 times the sum of their covalent radii plus 0.1 Å, and hollows of different stacking aren't told apart.", "search": "The learned potential PET-MAD began 18 scans and 40 guesses with the bonds half made, and refined the lowest, which it also tried at 24 other places. Another learned potential climbed from 32 copies of the lowest tops. DFT tried 3 of the lowest paths, and a lower one may exist. Moves between sites and conformers are taken to be faster than the step. One calculator jumped between all these structures, which is the likely cause of any warning on its trajectory's energy.", "known_errors": ["Against 15 barriers of small molecules on Ru, Rh, Ir and NiAl, derived from measurements (three are those of functionals that match molecular beams, one of them RPBE), the mean absolute error was 0.41 eV (46% of the mean size) in rev-vdW-DF2, 0.50 (55%) in r²SCAN+rVV10, 0.35 (39%) in optB88-vdW and 0.16 (18%) in RPBE. On average rev-vdW-DF2 put the 7 from the gas 0.56 eV (77%) too low, the 5 splittings on the surface 0.29 eV (31%) too low and the 3 recombinations 0.28 eV (22%) too high. In rev-vdW-DF2, 29 differences between them of over 0.2 eV (0.87 on average) were 58% off, and 86% had the right sign. So rev-vdW-DF2 missed our pass mark (0.2 eV and 25%, with differences under 50% off and 85% right in sign). RPBE met it. Trends between faces are barely tested. No measured case had a halogen, a precursor or a large ligand, or was on Mo or a silicide.", "No measured case had B, Si, P, a bare cluster or a C–C scission, and the error in an energy of formation grows with each atom.", "A random 162 steps were searched again on PET-MAD alone, about three times as hard and from another seed. In rev-vdW-DF2 its top was over 0.1 eV lower (about 14% of a typical barrier) in 24, and that much higher in 11. Only 10 of the lower ones were converged saddles that lead to the products, and those were at most 0.5 eV lower.", "As a test of the program alone, VASP made r²SCAN+rVV10 single points on the same structures for 1099 steps of smaller fragments without spin. Its barriers differed from our DFT code's by a mean 0.004 eV (0.6% of their mean size), and by at most 0.03."], "outcome": "The top is a saddle that was converged on DFT's forces, with a negative curvature along its mode. DFT relaxations from its two sides gave the structures before and after it. Those could stop at 0.05 eV/Å, so either may be a shelf and no true minimum.", "reaction_energy_eV": {"rev-vdW-DF2": 0.31, "r²SCAN+rVV10": 0.26, "optB88-vdW": 0.28, "RPBE": 0.47, "range": "0.21 eV, 64% of their mean size (0.05 eV without RPBE)", "signs": "agree"}, "in_rev-vdW-DF2": {"apart": {"BO*": "B to 2 Si and 1 W; O to 1 Si", "B*": "B to 4 Si and 3 W", "O*": "O to 2 Si"}, "along_the_path": {"before": {"eV_against_the_top_on_the_structures_mesh": -1.18, "parting_B1–O2_Å": 1.39, "bonded": "B to 2 Si and 1 W; O to 1 Si"}, "top": {"eV_against_the_top_on_the_structures_mesh": 0.0, "parting_B1–O2_Å": 2.19, "bonded": "B to 2 Si and 1 W; O to 2 Si"}, "after": {"eV_against_the_top_on_the_structures_mesh": -0.09, "parting_B1–O2_Å": 2.77, "bonded": "B to 2 Si and 1 W; O to 2 Si"}}, "at_the_top": {"bonds_to_the_slab_Å": {"B1–Si(s)": [1.97, 1.99], "B1–W(s)": [2.31], "O2–Si(s)": [1.73, 1.75]}, "bader_charge_e": -2.58, "bader_charges_e": {"B1": -1.02, "O2": -1.57}, "work_function_eV": {"clean": 4.63, "with_it": 4.68}, "d_band_centre_of_the_bonded_atoms_when_clean_eV": -0.31, "largest_move_of_a_slab_atom_Å": 0.87, "wavenumbers_cm-1": "262i 240 353 488 537 705", "structure_Å": "B1 0.00 0.00 0.59; O2 -2.19 0.03 0.66; W(s) 1.39 -0.14 -1.25; Si(s) 0.21 1.95 0.22; Si(s) 0.02 -1.91 0.11; Si(s) -2.82 -1.18 -0.41; Si(s) -3.15 1.34 0.00"}}, "doubts": ["Some of these results are doubtful; see the notes after them."], "notes_on_the_results": {"doubts": ["B* has an atom of B sunk below the slab's outer ones, and lies 0.58 eV in rev-vdW-DF2 under its lowest pose without that. Sites under a face weren't sought, so another face's or fragment's may have been missed.", "O* moves distant atoms of the slab by up to 0.49 Å, so its energy may include a change of the face itself.", "The top moves distant atoms of the slab by up to 0.46 Å, so its energy may include a change of the face itself."]}, "run_times": ["a search for a fragment's poses with the learned potential PET-MAD (86 atoms): 139 s on 16 vCPUs (AMD EPYC).", "a search for a step's saddles with the learned potential PET-MAD (86 atoms): 656 s on 16 vCPUs (Intel Xeon).", "rev-vdW-DF2 search for a saddle and its ends in our DFT code, with the learned potential PET-MAD choosing the steps, 2 runs (86 atoms): 337 to 971 s each on 16 vCPUs (AMD EPYC).", "rev-vdW-DF2 relaxation of a slab in our DFT code (84 atoms): 26 s on 16 vCPUs (AMD EPYC).", "rev-vdW-DF2 single point on a slab in our DFT code, with a search for lower electronic states, 3 runs (84 to 86 atoms): 18 to 300 s each on 16 vCPUs (AMD EPYC).", "r²SCAN+rVV10 single point on a slab in our DFT code, with a search for lower electronic states, 2 runs (84 to 86 atoms): 68 to 125 s each on 16 vCPUs (AMD EPYC, Intel Xeon).", "optB88-vdW single point on a slab in our DFT code, with a search for lower electronic states, 2 runs (84 to 86 atoms): 23 to 89 s each on 16 vCPUs (AMD EPYC, Intel Xeon).", "RPBE single point on a slab in our DFT code, with a search for lower electronic states, 2 runs (84 to 86 atoms): 18 to 54 s each on 16 vCPUs (AMD EPYC, Intel Xeon).", "searches for saddles and their ends with a learned potential, and not DFT (86 atoms): 24 s on one shared H100.", "rev-vdW-DF2 force constants of an adsorbate by finite differences in our DFT code (86 atoms): 119 s on 16 vCPUs (AMD EPYC)."]}